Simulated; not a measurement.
{"step": "CH3C(O)2CHC(CH)O* + O* → CH3C(O)2CHC(C)O* + OH*", "face": "Ru(10-11)", "about": "Part of a network of reactions for the thermal atomic layer deposition of Ru on itself. The slab was cut from the crystal at rev-vdW-DF2's lattice (a = 2.711, c = 4.276 Å), and is 6.5 Å thick, with its lowest 50% of atoms held. In rev-vdW-DF2 its surface energy is 10% above that of the lowest face that was tried, (0001). In rev-vdW-DF2's tests of this slab with Cl, CO and an adatom, a finer k-mesh than the energies' moved an energy of adsorption by up to 0.02 eV (1.0%), a wider cell (where the site was the same) by 0.008 eV (0.4%), and more held layers by 0.09 eV (4.8%), where the percentages are of those energies' mean size.", "method": "Plane-wave PAW DFT in our DFT code. rev-vdW-DF2 made the structures and vibrations, from starts that learned potentials proposed, and r²SCAN+rVV10, optB88-vdW and RPBE are single points on those structures. optB88-vdW is close kin to rev-vdW-DF2, so their agreement shows little, and RPBE has no dispersion, so it binds large fragments too weakly. A star marks what is adsorbed. Each fragment is alone in its cell on a clean face, where a film that grows is crowded and rough. Energies are electronic, with no zero-point energy unless they say so. The slab is Ru56, with its lowest 28 atoms held, in a cell of 0.93 nm² by 25 Å, with a dipole correction. Its k-mesh is 2×2 shifted for structures and 3×3 for energies, which are extrapolated from a Gaussian smearing of 0.2 eV. Each energy had a search for lower electronic states. rev-vdW-DF2's also tested for a magnet, and the other methods have spin only where it found one. Wavenumbers are with the slab held still, so by the reduced mass the stretch of a bond to one of its atoms is too low, by up to about half where that atom is much the lighter. Reactants and products are each at their lowest found, and apart, from runs that aren't among those timed here. Atoms count as bonded within 1.22 times the sum of their covalent radii plus 0.1 Å, and hollows of different stacking aren't told apart.", "search": "The learned potential PET-MAD began 18 scans and 40 guesses with the bonds half made, and refined the lowest, which it also tried at 24 other places. Another learned potential climbed from 32 copies of the lowest tops. DFT tried 2 of the lowest paths, and a lower one may exist. Moves between sites and conformers are taken to be faster than the step. One calculator jumped between all these structures, which is the likely cause of any warning on its trajectory's energy.", "known_errors": ["Against 15 barriers of small molecules on Ru, Rh, Ir and NiAl, derived from measurements (three are those of functionals that match molecular beams, one of them RPBE), the mean absolute error was 0.41 eV (46% of the mean size) in rev-vdW-DF2, 0.50 (55%) in r²SCAN+rVV10, 0.35 (39%) in optB88-vdW and 0.16 (18%) in RPBE. On average rev-vdW-DF2 put the 7 from the gas 0.56 eV (77%) too low, the 5 splittings on the surface 0.29 eV (31%) too low and the 3 recombinations 0.28 eV (22%) too high. In rev-vdW-DF2, 29 differences between them of over 0.2 eV (0.87 on average) were 58% off, and 86% had the right sign. So rev-vdW-DF2 missed our pass mark (0.2 eV and 25%, with differences under 50% off and 85% right in sign). RPBE met it. Trends between faces are barely tested. No measured case had a halogen, a precursor or a large ligand, or was on Mo or a silicide.", "A random 162 steps were searched again on PET-MAD alone, about three times as hard and from another seed. In rev-vdW-DF2 its top was over 0.1 eV lower (about 14% of a typical barrier) in 24, and that much higher in 11. Only 10 of the lower ones were converged saddles that lead to the products, and those were at most 0.5 eV lower.", "As a test of the program alone, VASP made r²SCAN+rVV10 single points on the same structures for 1099 steps of smaller fragments without spin. Its barriers differed from our DFT code's by a mean 0.004 eV (0.6% of their mean size), and by at most 0.03."], "outcome": "The top is a saddle that was converged on DFT's forces, with a negative curvature along its mode. DFT relaxations from its two sides gave the structures before and after it. Those could stop at 0.05 eV/Å, so either may be a shelf and no true minimum.", "top_above_the_reactants_eV": {"rev-vdW-DF2": 1.66, "r²SCAN+rVV10": 1.65, "optB88-vdW": 1.69, "RPBE": 1.68, "range": "0.04 eV, 2% of their mean size (0.04 eV without RPBE)"}, "reaction_energy_eV": {"rev-vdW-DF2": 0.07, "r²SCAN+rVV10": -0.04, "optB88-vdW": 0.13, "RPBE": 0.1, "range": "0.17 eV, of values near zero (0.17 eV without RPBE)", "signs": "differ"}, "rates": {"about": "By transition-state theory, at kT/h over the highest in free energy of the top and the two sides, with no tunnelling, diffusion or count of equivalent paths. Where two fragments meet, a constant is per site, and is to be multiplied by both coverages. The adsorbate's atoms vibrate harmonically on a rigid slab, with imaginary modes and those under 50 cm⁻¹ raised to that, which understates the entropy of what is loosely bound.", "°C": [200, 300, 400], "forward": {"rev-vdW-DF2_zero_point_change_to_the_top_eV": -0.12, "rev-vdW-DF2_prefactor_over_the_top_at_300_°C_per_s": "8.1e+12", "log10_rate_constant_per_s": {"rev-vdW-DF2": [-3.5, -0.6, 1.4], "r²SCAN+rVV10": [-3.5, -0.6, 1.5], "optB88-vdW": [-3.8, -0.9, 1.2], "RPBE": [-3.7, -0.8, 1.3], "range": [0.3, 0.3, 0.3], "range_without_RPBE": [0.3, 0.3, 0.3]}}, "backward": {"rev-vdW-DF2_zero_point_change_to_the_top_eV": -0.12, "rev-vdW-DF2_prefactor_over_the_top_at_300_°C_per_s": "3.2e+12", "log10_rate_constant_per_s": {"rev-vdW-DF2": [-3.1, -0.4, 1.5], "r²SCAN+rVV10": [-4.3, -1.4, 0.7], "optB88-vdW": [-2.7, -0.1, 1.8], "RPBE": [-3.0, -0.3, 1.6], "range": [1.6, 1.3, 1.1], "range_without_RPBE": [1.6, 1.3, 1.1]}}}, "in_rev-vdW-DF2": {"apart": {"CH3C(O)2CHC(CH)O*": "C to 2 Ru; C to 1 Ru (×2); O to 2 Ru (×3)", "O*": "O to 3 Ru", "CH3C(O)2CHC(C)O*": "C to 4 Ru; C to 1 Ru (×2); O to 2 Ru (×3)", "OH*": "O to 3 Ru"}, "along_the_path": {"before": {"eV_against_the_top_on_the_structures_mesh": -1.16, "parting_C1–H2_Å": 1.11, "forming_H2–O14_Å": 2.8, "bonded": "C to 3 Ru; C to 1 Ru (×2); O to 2 Ru (×3); O to 4 Ru"}, "top": {"eV_against_the_top_on_the_structures_mesh": 0.0, "parting_C1–H2_Å": 1.34, "forming_H2–O14_Å": 1.33, "bonded": "C to 3 Ru; C to 1 Ru (×2); O to 2 Ru (×4)"}, "after": {"eV_against_the_top_on_the_structures_mesh": -0.92, "parting_C1–H2_Å": 2.53, "forming_H2–O14_Å": 0.98, "bonded": "C to 3 Ru; C to 1 Ru (×2); O to 2 Ru (×4)"}}, "at_the_top": {"bonds_to_the_slab_Å": {"C1–Ru(s)": [1.98, 2.23, 2.24], "C3–Ru(s)": [2.2], "O4–Ru(s)": [2.15, 2.21], "C5–Ru(s)": [2.21], "O12–Ru(s)": [2.08, 2.14], "O13–Ru(s)": [2.08, 2.1], "O14–Ru(s)": [1.93, 2.12]}, "own_bonds_Å": {"C1–H2": 1.34, "C1–C3": 1.44, "C3–O4": 1.36, "C3–C5": 1.44, "C5–C7": 1.51, "C7–C8": 1.52, "C7–O12": 1.45, "C7–O13": 1.44}, "bader_charge_e": -2.49, "bader_charges_e": {"C1": -0.55, "C3": 0.5, "O4": -1.0, "C5": -0.12, "C7": 0.87, "C8": 0.04, "O12": -0.94, "O13": -0.94, "O14": -0.88}, "work_function_eV": {"clean": 5.2, "with_it": 4.74}, "d_band_centre_of_the_bonded_atoms_when_clean_eV": -1.38, "largest_move_of_a_slab_atom_Å": 0.19, "wavenumbers_cm-1": "1593i 146 163 210 215 226 245 263 303 315 339 366 400 412 486 500 526 563 584 603 627 686 757 791 846 856 870 948 1043 1083 1155 1173 1198 1343 1350 1378 1424 1427 2955 3025 3035 3040", "structure_Å": "C1 0.00 0.00 1.22; H2 1.05 0.64 1.76; C3 -1.07 -0.82 1.72; O4 -2.35 -0.35 1.66; C5 -0.76 -2.21 1.96; H6 0.20 -2.39 2.45; C7 -1.78 -3.30 2.24; C8 -1.94 -3.62 3.71; H9 -0.98 -3.93 4.13; H10 -2.67 -4.43 3.83; H11 -2.30 -2.72 4.24; O12 -1.40 -4.51 1.53; O13 -3.07 -3.01 1.68; O14 2.22 1.21 1.49; Ru(s) -0.38 1.13 -0.36; Ru(s) -0.37 -1.72 -0.16; Ru(s) 1.89 -0.36 0.09; Ru(s) -2.99 1.06 0.07; Ru(s) -3.10 -1.65 0.11; Ru(s) -0.35 -4.38 -0.25; Ru(s) -3.05 -4.46 0.17; Ru(s) 1.85 2.46 0.06"}}, "run_times": ["a search for a fragment's poses with the learned potential PET-MAD (69 atoms): 448 s on 16 vCPUs (AMD EPYC).", "a search for a step's saddles with the learned potential PET-MAD (70 atoms): 852 s on 16 vCPUs (AMD EPYC).", "rev-vdW-DF2 search for a saddle and its ends in our DFT code, with the learned potential PET-MAD choosing the steps (70 atoms): 1,048 s on 16 vCPUs (Intel Xeon).", "rev-vdW-DF2 relaxation of a slab in our DFT code (56 atoms): 27 s on 16 vCPUs (AMD EPYC).", "rev-vdW-DF2 single point on a slab in our DFT code, with a search for lower electronic states, 3 runs (56 to 70 atoms): 19 to 386 s each on 16 vCPUs (AMD EPYC, Intel Xeon).", "r²SCAN+rVV10 single point on a slab in our DFT code, with a search for lower electronic states, 2 runs (56 to 70 atoms): 107 to 134 s each on 16 vCPUs (AMD EPYC).", "optB88-vdW single point on a slab in our DFT code, with a search for lower electronic states, 2 runs (56 to 70 atoms): 59 to 68 s each on 16 vCPUs (AMD EPYC, Intel Xeon).", "RPBE single point on a slab in our DFT code, with a search for lower electronic states, 2 runs (56 to 70 atoms): 29 to 106 s each on 16 vCPUs (AMD EPYC, Intel Xeon).", "searches for saddles and their ends with a learned potential, and not DFT (70 atoms): 21 s on one shared H100.", "rev-vdW-DF2 force constants of an adsorbate by finite differences in our DFT code, 3 runs (70 atoms): 374 to 660 s each on 16 vCPUs (AMD EPYC, Intel Xeon)."]}